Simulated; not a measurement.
{"formula": "Cu2ScGaO4", "space_group": "P-3m1", "property": "point defect", "of": {"defect": "Zr on Sc's site"}, "method": {"name": "r²SCAN supercell at one k-point, searched from several starting structures in PBEsol, corrected for its size, and set against HSE06's band edges", "program": "VASP 6.6.1, with our DFT code for the band edges and the permittivity, and pydefect 0.10.1 for the correction"}, "notes": ["Charges from +1 to −1 were calculated, in a supercell of 96 atoms whose images lie 10.7 Å apart. There, at one mean-value k-point, away from Γ, VASP relaxed nine defect structures with PBEsol, and then, with r²SCAN, the best at each charge that the defect held. A relaxation stops, often at its first step in the second functional, once it is predicted to gain under 4 meV more in the first or 8 meV in the second, and that gain is counted. One that runs out of steps may have up to 50 meV left. The size correction (after Kumagai and Oba) uses a static permittivity of 7.4 to 13.1 by axis.", "O₂ is taken as no richer than at 1000 K and 1 bar, and all else is at 0 K.", "The remaining notes are on the crystal's structure and ground state.", "r²SCAN binds monovalent Cu in oxides too weakly against divalent Cu and the metal, by about 0.1 eV for each Cu atom in our test against measurement. So it makes Cu₂O unstable against CuO and Cu, though the real one is stable.", "r²SCAN puts Cu's and Ag's filled d levels too high, so such a compound's gap is typically 0.8 to 1.5 eV too narrow, and can close."], "caution": "Some of these results are doubtful; see the notes after them.", "values": {"host_band_gap_eV": 2.52, "stable_charges": [1, 0], "transition_levels": [{"charges": "+1/0", "above_valence_band_eV": 2.46, "below_conduction_band_eV": 0.06, "kind": "shallow donor"}], "formation_energy_with_fermi_level_at_valence_band_top_eV": {"+1": 0.05, "0": 2.52}, "formation_energy_with_fermi_level_in_mid_gap_eV": 1.31, "growth_for_these_energies": {"favours_the_defect": "most", "chemical_potentials_from_elements_at_0_K_eV": {"Zr": -8.14, "Sc": -7.33}, "in_equilibrium_with": ["the phases into which the crystal would decompose, in its place", "elemental Cu", "solid CuO from the Materials Project", "solid Sc₂O₃ from the Materials Project", "solid ZrO₂ from the Materials Project"]}}, "structure": {"cell": {"a": 3.092, "c": 11.411}, "sites": [["Cu", "2d", "1/3", "2/3", 0.2538], ["Sc", "1a", 0, 0, 0], ["Ga", "1b", 0, 0, 0.5], ["O", "2d", "1/3", "2/3", 0.0937], ["O", "2d", "1/3", "2/3", 0.4154]], "relaxed_in": "r²SCAN", "starting_structure": "a calculated one from the Open Quantum Materials Database"}, "ground_state": {"method": "r²SCAN", "program": "our DFT code", "energy_above_hull_meV_per_atom": 38, "magnetic_order": "none"}, "notes_on_the_results": {"notes": ["Aligned by the mean electrostatic potential, HSE06's valence-band top lies 0.76 eV below r²SCAN's, and its conduction-band bottom 0.35 eV above r²SCAN's, whose gap is 1.41 eV with the supercell's settings. Unless it is said below, a deep level stays put while those edges move, so its depth changes by that edge's shift.", "The level (+1/0) is shallow: no deeper state of its electron was found by a search that began in PBEsol, and a hydrogen-like model with a calculated band mass of 0.5 free-electron masses binds it by roughly 0.058 eV.", "At a charge of +1, it has 6 O at 2.08 Å, where Sc had 6 O at 2.08 Å.", "These energies put the crystal 38 meV per atom above its competing phases of other formulas, so it is taken as level with them, which narrows the chemical potentials' range or fixes them.", "Where Zr has a partly filled d or f shell, its levels are less sure, since r²SCAN misplaces such a shell. At a charge of −1 the extra electrons spread widely from each of the search's usual starting structures that settled in PBEsol, whose conduction band lies too low. So three distorted starting structures were relaxed again at a k-point where that band lies 0.72 eV higher. None gave a settled structure with those electrons localised in the gap. A DX centre isn't ruled out.", "Only the nearest neighbours are listed, so longer bonds may be left out. HSE06 often makes so wide a gap too narrow, by a few tenths of an eV or, in the widest, by over 2 eV, so levels may lie further from one edge or both than is given, and one just inside the true gap may be missed. The edges' error also passes into the formation energies of charged states, and of those with a shallow or localised carrier."], "on_the_method": {"known_error": "Twenty donors' levels were 0.15 eV from measured ones on average, but the seven deeper than 0.1 eV were 0.4 off and the worst 1.4; formation energies were 0.5 eV off for Schottky and Frenkel pairs, nearly all in halides, and a like calculation of neutral oxygen vacancies was 0.8 eV off."}}, "run_times": {"this_property": ["Our DFT code, r²SCAN single point (8 atoms, 144 k-points): 5 s on 4 vCPUs (AMD EPYC).", "Our DFT code, HSE06 single point with band energies (8 atoms, 225 k-points, bands at 3 k-points): 69 s on 16 vCPUs (AMD EPYC).", "Our DFT code, r²SCAN single point with band energies (8 atoms, 225 k-points, bands at 4 k-points): 9 s on 4 vCPUs (AMD EPYC).", "Our DFT code, r²SCAN DFPT Γ-point phonons, permittivity and Born charges with their ground state (8 atoms, 225 k-points, further k-points of its own for the field's response): 17 s on 16 vCPUs (AMD EPYC).", "pydefect, finite-size charge corrections, 8 runs: 2 to 3 s each on 4 vCPUs, summing to 17 s.", "Its runs, timed or not, include those on the perfect crystal, and any on an element, but not those behind its hull of competing phases."]}}